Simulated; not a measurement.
{"compound": "Ru(C11H17)(C7H5F6)", "formula": "C18H22F6Ru", "g_per_mol": 453.4, "ligands_with_charges_guessed_from_their_bond_lengths": {"C11H17": "CCc1c(C)c(C)[c-](C)c1C, bound by 5 C", "C7H5F6": "C=C(C=C([CH2-])C(F)(F)F)C(F)(F)F, bound by 5 C"}, "crystal": "The start is a measured structure (at 150 K, Ernst et al., 2002, Zeitschrift f\\\"ur Kristallographie - New Crystal Structures 217 327; COD 8100669). As it's used here, it's in P2_1 and is made of molecules, with 2 C18H22F6Ru in a primitive cell.", "method": "Plane-wave PAW DFT in VASP 6.6.1, at 520 eV, without spin–orbit coupling. rev-vdW-DF2 relaxed the crystal, with its cell and in its starting symmetry unless a mode at Γ proved clearly unstable, and the free molecule. r²SCAN-D4, r²SCAN+rVV10 and, in all but the dearest crystals, PBE0-D4 are single points on those structures. The compound is taken to stay this crystal and to evaporate whole: melting, other crystal forms, the loss of a ligand and decomposition weren't calculated, so a value doesn't show that it can be sublimed. Each molecule is in a cube that keeps it over 9 Å from its images, with a dipole correction. The crystal's k-mesh is 2×2×2 for its energies, in a primitive cell of 8.6×8.7×13.3 Å. PBE0's exact exchange is cut off at 7 Å in both phases. No larger or smaller molecule was tried in the vapour. Every method shares rev-vdW-DF2's harmonic vibrations. The crystal has no thermal expansion or disorder, which overstates the entropy of sublimation and the pressure. The gas is ideal, with one conformer and any mirror image. Above its melting point the real pressure is the liquid's, which is lower. The vibrations come from finite differences, of 0.007 Å in the gas and 0.007 Å in the crystal, in a cell of 282 atoms at one k-point, with Phonopy and no dipole–dipole correction. Imaginary modes count as real, and none as under 8 cm⁻¹. By our own approximation, each group that can turn has a weak further spring, so that its entropy tends to a free rotor's and doesn't grow without limit.", "known_errors": ["In a check against measurements, rev-vdW-DF2 met our marks for enthalpies and temperatures, but missed our mark for changes between like compounds. They're mostly halides, carbonyls, cyclopentadienyls and β-diketonates, with no amide or alkoxide. Some vibrations, single points and gases' shapes were redone after its first scores.", "On 69 measured crystals the enthalpy's mean error was 13% in rev-vdW-DF2, 13% in r²SCAN-D4, 19% in r²SCAN+rVV10 and 11% in PBE0-D4, with biases of +8%, +3%, +17% and +3%. Part of that is the measurements', as two of one compound differ by 13% on average, in the 39 that have several. In rev-vdW-DF2 the change between 92 like pairs was off by 14 kJ/mol (81% of its mean size), with the right sign in 40 of the 53 changes of 10 kJ/mol or more.", "On 29, the kelvins at which a measured pressure is reached were off by 8%, 12%, 8% and 12%, in that order of methods, and the pressures by a mean 1.0, 1.6, 1.0 and 1.7 powers of ten. For the 16 metal-organics, hypothetical packings included, log10 of the calculated pressure over the measured one averaged +1.2, +1.9, +0.1 and +2.4, and 9 M(acac)3's entropies of sublimation were 12 to 20% too high, which r²SCAN+rVV10's high enthalpies offset.", "Hypothetical packings were off by 24% in 25 enthalpies and 15% in 6 temperatures, in rev-vdW-DF2. The worst temperature, ZrBr4's, was off by -44%.", "A second DFT program, our DFT code, repeated 44 early crystals' static energies on the same structures. It differed by a mean 1.5% in r²SCAN+rVV10, but was always lower in rev-vdW-DF2: by 4 to 7% for compounds with carbon, and by up to 18% for halides.", "In small crystals, 680 eV (six tested) or finer grids (five) moved the static energies by 0.6% at most. Another 3 Å on the least vacuum and the mesh's least repeat (eleven) moved them by up to 0.3%, or 2% in SbI3. A larger cell for the vibrations moved six crystals' entropies by up to 1.6%, and their lowest optical modes by up to 7%, but in 39 whose first cell had forces of over 0.04 eV/Å it moved the entropy by up to 6%, and in 17 of those a low mode by 10 to 58%. ", "For a random 30 early molecules of over 35 atoms, a longer search of the gas's shapes, from another seed, gained at most 0.6 kJ/mol (0.3% of the static energy). "], "spin": {"net_unpaired_electrons": "0", "about": "No other spin of the crystal's own molecule was calculated."}, "sublimation": [{"change": "Ru(C11H17)(C7H5F6), crystal → Ru(C11H17)(C7H5F6), gas", "static_energy_kJ_per_mol": {"rev-vdW-DF2": 111.9, "r²SCAN-D4": 99.7, "r²SCAN+rVV10": 124.4, "PBE0-D4": 87.1, "range": "37.3 kJ/mol, 35% of their mean size"}, "enthalpy_at_298_K_kJ_per_mol": {"rev-vdW-DF2": 107.7, "r²SCAN-D4": 95.5, "r²SCAN+rVV10": 120.2, "PBE0-D4": 82.9, "range": "37.3 kJ/mol, 37% of their mean size"}, "entropy_at_298_K_and_1_bar_J_per_mol_K": 209, "zero_point_change_kJ_per_mol": -2.1}], "vapour_pressure_over_the_crystal": {"°C": [25, 75, 125, 175], "log10_Pa": {"r²SCAN-D4": [-0.8, 1.6, 3.4, 4.7], "r²SCAN+rVV10": [-5.1, -2.1, 0.1, 1.9], "PBE0-D4": [1.4, 3.5, 5.0, 6.2]}, "K_at_which_it_is_133_Pa_(1_Torr)": {"rev-vdW-DF2": 409, "r²SCAN-D4": 362, "r²SCAN+rVV10": 457, "PBE0-D4": 314, "range": "143 K, 37% of their mean size"}}, "parts_of_the_first_static_energy_kJ_per_mol": {"parting_the_rigid_molecules_in_rev-vdW-DF2": 119.6, "their_relaxing_in_the_gas_in_rev-vdW-DF2": -7.8, "the_D4_term_of_r²SCAN-D4": 68.4, "the_D4_term_of_PBE0-D4": 108.5}, "in_rev-vdW-DF2": {"mean_bonds_Å": {"measured": {"Ru–C": 2.191}, "relaxed_crystal": {"Ru–C": 2.195}, "gas": {"Ru–C": 2.193}}, "crystal": {"density_g_per_cm3": 1.745, "short_contacts_between_molecules_Å": {"C···H": 2.66, "H···H": 2.31, "C···C": 3.49}, "lowest_optical_modes_at_Γ_cm-1": "11 13 27 30 34 37 41 42 43 44 48 49", "space_group": "P2_1", "hall_symbol": "P 2yb", "cell_Å_and_degrees": [8.603, 13.348, 8.658, 90.0, 119.752, 90.0], "fractional_sites": "Ru 0.8805 0.5038 0.0002; F 0.4041 0.5692 0.7019; F 0.5317 0.5600 0.5368; F 0.4618 0.7065 0.6003; F 0.7041 0.5695 0.3002; F 0.9967 0.5606 0.4642; F 0.8629 0.7070 0.4005; C 0.2997 0.4974 0.0028; C 0.7730 0.3247 0.2142; C 0.5588 0.3243 0.7892; C 0.1838 0.3735 0.3426; C 0.8382 0.3733 0.6567; C 0.5298 0.6132 0.6709; C 0.8603 0.6136 0.3302; C 0.2273 0.3919 0.9983; C 0.8703 0.6172 0.8172; C 0.0535 0.6173 0.1826; C 0.7174 0.6320 0.0005; C 0.7119 0.6230 0.8332; C 0.8794 0.6232 0.1674; C 0.8479 0.3509 0.0963; C 0.7518 0.3508 0.9055; C 0.0329 0.3732 0.1548; C 0.8769 0.3731 0.8451; C 0.0529 0.3852 0.9994; H 0.4271 0.4932 0.0019; H 0.3235 0.5380 0.1233; H 0.2041 0.5414 0.8865; H 0.6314 0.3464 0.1552; H 0.8478 0.3613 0.3445; H 0.7817 0.2429 0.2386; H 0.4777 0.3453 0.8502; H 0.5017 0.3615 0.6591; H 0.5435 0.2426 0.7641; H 0.2356 0.2967 0.3841; H 0.1422 0.4014 0.4361; H 0.2950 0.4206 0.3565; H 0.8500 0.2967 0.6156; H 0.7021 0.4001 0.5640; H 0.9334 0.4213 0.6411; H 0.2103 0.3522 0.8789; H 0.3287 0.3487 0.1133; H 0.8486 0.5915 0.6879; H 0.9735 0.6746 0.8776; H 0.1613 0.5917 0.3117; H 0.0960 0.6746 0.1216; H 0.5905 0.6303 0.0008"}, "gas": {"Ru(C11H17)(C7H5F6)": {"search": "The learned potential OrbMol-v2 relaxed 32 shaken starts, with any groups turned, and no other isomer tried. DFT relaxed the shape that it has in the crystal's start, and the potential's lowest. The second ended lower, by 4.3 kJ/mol. One ring was then turned halfway to its next atom and it was relaxed again, which gained under 0.3 kJ/mol, if anything.", "ligand_atoms_at_bonding_distance": "Ru has 10 C", "dipole_D": 4.57, "symmetry_within_0.3_Å": {"symmetry_number": 1}, "lowest_modes_cm-1": "21 46 46 63 68 85 88 103 128 130 148 149", "structure_Å": "Ru -0.067 0.030 -0.414; F 0.999 2.119 2.429; F 0.400 3.464 0.799; F 2.522 3.219 1.297; F 1.478 -2.245 2.040; F 1.151 -3.381 0.189; F 3.180 -2.776 0.763; C -3.512 -0.074 -3.492; C -1.824 -1.959 1.710; C -2.170 1.191 1.991; C -1.727 -2.674 -1.407; C -2.289 2.443 -0.951; C 1.337 2.537 1.168; C 1.874 -2.354 0.732; C -2.042 0.049 -3.061; C 1.157 1.628 -1.215; C 1.457 -1.103 -1.458; C 1.838 0.139 0.701; C 1.473 1.415 0.172; C 1.746 -1.072 -0.050; C -1.832 -0.978 0.582; C -1.988 0.443 0.709; C -1.771 -1.298 -0.820; C -2.024 1.009 -0.615; C -1.887 -0.067 -1.574; H -3.614 0.012 -4.584; H -4.125 0.714 -3.030; H -3.932 -1.045 -3.186; H -1.346 -1.542 2.608; H -1.290 -2.881 1.443; H -2.858 -2.239 1.982; H -1.596 0.736 2.811; H -1.852 2.238 1.900; H -3.234 1.189 2.288; H -2.749 -3.076 -1.515; H -1.160 -3.371 -0.776; H -1.266 -2.670 -2.405; H -3.376 2.628 -1.007; H -1.873 3.125 -0.197; H -1.857 2.713 -1.925; H -1.440 -0.730 -3.557; H -1.631 1.013 -3.402; H 0.661 2.577 -1.439; H 1.859 1.317 -1.988; H 1.173 -2.082 -1.855; H 2.061 -0.518 -2.152; H 1.979 0.059 1.780"}}}, "run_times": ["r²SCAN single point on a molecule, to choose its spin, in VASP (47 atoms): 63 s on 16 vCPUs (Intel Xeon).", "rev-vdW-DF2 relaxation of a crystal and its cell in VASP (94 atoms): 1,887 s on 16 vCPUs (AMD EPYC).", "rev-vdW-DF2 force constants of a crystal by finite differences in VASP, 16 runs (282 atoms): 2,151 to 3,899 s each on 32 vCPUs (AMD EPYC, Intel Xeon).", "phonons and free energies from the force constants, in Phonopy (94 atoms): 5 s on 4 vCPUs (AMD EPYC).", "single points on a crystal, up to r²SCAN+rVV10, in VASP (94 atoms): 219 s on 16 vCPUs (AMD EPYC).", "single points on a crystal, up to PBE0, in VASP (94 atoms): 2,858 s on 16 vCPUs (AMD EPYC).", "rev-vdW-DF2 single point on a molecule in its crystal's shape, in VASP (47 atoms): 165 s on 16 vCPUs (AMD EPYC).", "a search of a molecule's shapes, with the learned potential OrbMol-v2 (47 atoms): 213 s on 8 vCPUs (AMD EPYC).", "rev-vdW-DF2 relaxation of a molecule in VASP, 3 runs (47 atoms): 1,003 to 1,369 s each on 16 vCPUs (AMD EPYC).", "rev-vdW-DF2 force constants of a molecule by finite differences in VASP, 5 runs (47 atoms): 1,526 to 2,098 s each on 16 vCPUs (AMD EPYC, Intel Xeon).", "single points on a molecule, up to r²SCAN+rVV10, in VASP (47 atoms): 464 s on 16 vCPUs (Intel Xeon).", "single points on a molecule, up to PBE0, in VASP (47 atoms): 567 s on 16 vCPUs (AMD EPYC)."]}